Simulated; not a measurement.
{"formula": "Ti2NbSi", "space_group": "P4/mmm", "property": "relaxed structure and formation energy", "method": {"name": "r²SCAN", "program": "dft", "known_error": "On alloys and other crystals with few anions or none in our tests, it missed measured formation enthalpies by 0.05 eV per atom and volumes by 1.5% on average. Its competing phases and elements may have used any of our builds. Put on one zero, their energies agreed within 0.13 meV per atom in nine of ten, but about one magnetic run in fifty ended in another state."}, "notes": ["A learned potential took the relaxation's first steps, and DFT finished it. No distortion of lower symmetry was looked for, except any that an order of spins or orbitals brings, so the crystal may be unstable against one.", "The hull is built from a list of measured and predicted phases of these elements, in the same method. Most of those were relaxed by a learned potential and then loosely by DFT, which in a few left the potential's cell as it was.", "In our tests the cohesive energies of 22 transition metals missed by 0.4 eV per atom on average, and a compound carries its elements' errors in proportion.", "The states at the Fermi level are averaged over about 0.1 eV.", "The formation energy is relative to ω-Ti (lower in r²SCAN than its usual form), bcc Nb and diamond Si."], "structure": {"cell": {"a": 4.23, "c": 3.509}, "sites": [["Ti", "2e", 0, 0.5, 0.5], ["Nb", "1a", 0, 0, 0], ["Si", "1c", 0.5, 0.5, 0]], "relaxed_in": "r²SCAN", "before_relaxation": {"source": "a calculated one from the Alexandria database", "space_group": "P4/mmm", "cell": {"a": 4.24, "c": 3.525}, "sites": [["Ti", "2e", 0, 0.5, 0.5], ["Nb", "1a", 0, 0, 0], ["Si", "1c", 0.5, 0.5, 0]]}}, "values": {"formation_energy_eV_per_atom": -0.466, "energy_above_hull_meV_per_atom": 74, "cohesive_energy_eV_per_atom": 5.58, "band_gap_eV": 0.0, "states_at_fermi_level_per_eV_per_atom": 0.65, "unenhanced_sommerfeld_coefficient_mJ_per_K2_per_mol_of_atoms": 1.54, "density_g_per_cm3": 5.73, "volume_Å3_per_atom": 15.7, "magnetic_order": "none", "dimensions_of_bonding": 3, "is_polar": false, "nearest_neighbours_Å": {"Ti–Nb": 2.75, "Ti–Si": 2.75}, "neighbours": {"Ti": "4 Nb at 2.75 Å, 4 Si at 2.75 Å and 4 Ti at 2.99 Å [cuboctahedron]", "Nb": "8 Ti at 2.75 Å, 4 Si at 2.99 Å and 2 Nb at 3.51 Å", "Si": "8 Ti at 2.75 Å and 4 Nb at 2.99 Å [cuboctahedron]"}, "shortest_distances_of_other_pairs_Å": {"Si–Si": 3.51}, "lowest_mixture_of_other_formulas": [{"formula": "TiNbSi", "space_group": "P-62m", "share_of_atoms": 0.75, "formation_energy_eV_per_atom": -0.721, "structure_is_from": "OQMD"}, {"formula": "Ti", "share_of_atoms": 0.25}], "energy_above_that_mixture_meV_per_atom": 74}, "notes_on_the_results": {"notes": ["Another structure of this formula, one from Alexandria in space group Cmcm, lies 48 meV per atom below the crystal. That structure has a formation energy of −0.514 eV per atom and 16.3 Å³ per atom, and is listed with 8 atoms in its primitive cell. On its own mesh of k-points, that structure's gap is zero in r²SCAN.", "No lower state came from starting with parallel or opposed spins."]}, "run_times": {"relaxation_and_ground_state": ["The learned potential PET-MAD, first guess at the structure, which DFT may not use (4 atoms): 10 s on 4 vCPUs (Intel Xeon).", "r²SCAN single point, 13 runs: from 3 s (4 atoms, 490 k-points, light settings) to 18 s (8 atoms, 288 k-points, spin-polarised, light settings) on 4 vCPUs, summing to 1.9 min.", "r²SCAN relaxation (4 atoms, 588 k-points, 6 steps): 7 s on 4 vCPUs (AMD EPYC).", "r²SCAN relaxation (4 atoms, 3,146 k-points, 4 steps): 12 s on 16 vCPUs (Intel Xeon).", "r²SCAN single point with band energies (4 atoms, 686 k-points, bands at 312 k-points): 8 s on 4 vCPUs (Intel Xeon).", "Together these used 12 vCPU-minutes."]}}